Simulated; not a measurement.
{"formula": "Na3Np2ZrS6", "space_group": "C2/m", "property": "magnetic ground state among collinear orders", "method": {"name": "r²SCAN", "program": "dft", "known_error": "On compounds of Ce, Yb and the actinides in our tests, it told rightly whether a magnet has a net moment or is an antiferromagnet in 29 of 41, and gave moments to 30 of 43 that have no magnetic order."}, "notes": ["The moments are spins alone, and a site's is that within a sphere whose radius is about 0.4 of its atom's shortest bond.", "The values with spin–orbit coupling rest on a further run, with no atom moved and the spins started along c. All the others leave it out. A small change in an actinide's spin doesn't show that the coupling matters little.", "A partly filled 5f shell has several states in r²SCAN, and a calculation can end in one that is up to 0.1 eV per atom above the lowest, with another gap and another ranking of the magnetic orders. In our tests, r²SCAN's volumes for metals with moments on uranium, plutonium or americium ran from 6% too small to 15% too large.", "The moments on neptunium are the spins alone, without the orbital moment, which opposes the spin and is usually as large or larger. The real moments on neptunium, and their order, may be quite different, and in many such metals they vanish.", "DFT can miss strong correlation in the 5f bands of neptunium, so the real states at the Fermi level may be quite different.", "r²SCAN can give a metal moments that are too large, or that the real one lacks, and can choose the wrong order."], "caution": "Some of these results are doubtful; see the notes after them.", "values": {"magnetic_order": "antiferromagnetic", "kind_of_order_is_decided_in_this_method": false, "net_moment_μB_per_formula_unit": 0.0, "site_moments_μB": {"Np": [3.66, -3.66], "Zr": [0.39, -0.39]}, "with_spin_orbit": {"sizes_of_spin_moments_μB": {"Np": 3.5, "Zr": 0.4}}, "without_it_on_the_same_k_points": {"sizes_of_spin_moments_μB": {"Np": 3.66, "Zr": 0.39}}, "list_of_orders": [{"order": "the ground state's order (spins opposed in none of the Np–Np pairs at 3.93 Å, all at 7.03 Å and all of the Zr–Zr pairs at 7.04 Å)", "energy_meV_per_magnetic_atom": -1.4}, {"order": "parallel spins", "energy_meV_per_magnetic_atom": 0}, {"order": "spins opposed in half of the Np–Np pairs at 3.93 Å, 1/4 at 7.03 Å and none of the Zr–Zr pairs at 7.04 Å", "energy_meV_per_magnetic_atom": 10.6}]}, "structure": {"cell": {"a": 6.902, "b": 11.815, "c": 7.038, "beta": 108.63}, "sites": [["Na", "2a", 0, 0, 0], ["Na", "4g", 0, 0.3334, 0], ["Np", "4h", 0, 0.1706, 0.5], ["Zr", "2d", 0, 0.5, 0.5], ["S", "4i", 0.262, 0, 0.7258], ["S", "8j", 0.2381, 0.3423, 0.7326]], "relaxed_in": "r²SCAN", "starting_structure": "a calculated one from the Alexandria database"}, "ground_state": {"method": "r²SCAN", "program": "dft", "energy_above_hull_meV_per_atom": 27}, "notes_on_the_results": {"notes": ["By their coarse meshes of k-points, the list's energies can be several meV off.", "The magnetic order is undecided, since the lowest states are too close to rank with confidence. One of them has a net moment of 9.0 μB per formula unit, and the values are for another. Spins are parallel out to 6.90 Å, and opposed in all of the Np–Np pairs at 7.03 Å and in all of the Zr–Zr pairs at 7.04 Å. The spins form alternating (001) layers, 6.7 Å apart.", "This is the lowest state found from 14 collinear starts. The list's distances and energies, per Np or Zr atom, are from rougher runs with fewer k-points, on the structure relaxed from parallel spins. With the full k-points, and relaxed only where that promised a gain, this state lies 1.8 meV per Np or Zr atom below parallel spins. Relaxing this order promised next to no gain, so its structure is the one to which the parallel start relaxed. The list leaves out further states, from +13.2 up."]}}